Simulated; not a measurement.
{"formula": "Mn3Ni5", "space_group": "Cmmm", "property": "phonon spectrum", "method": {"name": "harmonic phonons by finite displacements in r²SCAN", "program": "The DFT code for the forces and phonopy 4.13 for the interpolation, with our own scripts for the force constants and sums", "known_error": "In our tests on crystals that r²SCAN makes magnetic metals, the highest optical frequency at Γ, without any longitudinal shift, was typically 4% from the measured one and at worst 19% (12 crystals), but it gave a stable ferromagnet (hcp Co) a large imaginary mode in two programs."}, "notes": ["The force constants are from frozen waves at 8 distinct wavevectors, on a superlattice that is at least 12 Å across.", "The electrons are smeared by 0.15 eV, which weakens any anomaly that comes from the Fermi surface.", "The sums over the modes are given whether or not the crystal survives to each temperature, and leave out anharmonicity, thermal expansion, the electrons' part and the spins' part.", "The forces are those of its calculated ferrimagnetic order at 0 K.", "The k-points can move a metal's low modes far: in our tests a denser mesh raised one by half in one metal, and made a large imaginary one real in another.", "An instability that the Fermi surface causes between the calculated wavevectors could be missed, as could a weak one to a uniform strain.", "The Debye temperature is that of a Debye spectrum with the same mean frequency, and can lie far from the usual one, which rests on the sound waves.", "The dispersion's lines are in the reciprocal axes of the conventional cell, and run from Γ up to the wave that doubles the primitive cell. A point with * is interpolated, which is least sure for the lowest branches, and can make a real mode imaginary.", "Wavevectors q are in the reciprocal axes of the conventional cell.", "The remaining notes are on the crystal's structure and ground state.", "r²SCAN can give a metal moments that are too large, or that the real one lacks, and can choose the wrong order.", "r²SCAN's large moments on Mn made several metals' volumes over 5% too large in our tests."], "structure": {"cell": {"a": 7.121, "b": 7.219, "c": 3.577}, "sites": [["Mn", "2a", 0, 0, 0], ["Mn", "4j", 0, 0.2573, 0.5], ["Ni", "2b", 0.5, 0, 0], ["Ni", "4e", 0.25, 0.25, 0], ["Ni", "4h", 0.2513, 0, 0.5]], "relaxed_in": "r²SCAN", "starting_structure": "a calculated one from the Alexandria database"}, "values": {"has_imaginary_modes": false, "highest_frequency_cm-1": 301, "optical_frequencies_at_gamma_cm-1": [151, 155, 161, 164, 202, 207, 207, 210, 212, 215, 216, 222, 224, 232, 253, 258, 261, 262, 289, 290, 291], "frequencies_at_zone_boundary_cm-1": {"q = (1/2, 1/2, 0)": [85, 86, 125, 128, 170, 180, 194, 196, 199, 205, 206, 208, 209, 213, 218, 223, 240, 251, 266, 270, 270, 270, 274, 276], "q = (0, 0, 1/2)": [128, 137, 138, 139, 156, 158, 159, 161, 162, 164, 164, 167, 202, 211, 217, 234, 254, 256, 256, 257, 287, 290, 299, 301], "q = (1, 0, 1/2)": [143, 145, 150, 151, 151, 165, 166, 168, 199, 203, 210, 211, 216, 219, 229, 230, 242, 246, 252, 261, 264, 264, 276, 278], "q = (1/2, 1/2, 1/2)": [146, 149, 150, 152, 154, 155, 159, 160, 178, 182, 187, 188, 200, 211, 215, 222, 255, 260, 265, 268, 276, 279, 281, 288], "q = (1, 0, 0)": [154, 154, 156, 156, 158, 160, 162, 166, 198, 205, 209, 211, 214, 217, 242, 242, 244, 245, 257, 257, 257, 258, 262, 266]}, "dispersion_cm-1": {"(ζ, 0, 0)": {"ζ = 0": [0, 0, 0, 151, 155, 161, 164, 202, 207, 207, 210, 212, 215, 216, 222, 224, 232, 253, 258, 261, 262, 289, 290, 291], "ζ = 1/4*": [48, 49, 63, 144, 148, 176, 177, 193, 194, 211, 212, 212, 216, 217, 220, 231, 239, 248, 253, 263, 263, 287, 287, 289], "ζ = 1/2*": [90, 93, 122, 144, 148, 176, 177, 193, 196, 204, 209, 213, 216, 222, 225, 236, 243, 244, 248, 262, 262, 278, 280, 282], "ζ = 3/4*": [127, 130, 152, 153, 160, 161, 172, 185, 190, 204, 209, 212, 215, 222, 235, 237, 237, 254, 255, 255, 259, 264, 270, 272], "ζ = 1": [154, 154, 156, 156, 158, 160, 162, 166, 198, 205, 209, 211, 214, 217, 242, 242, 244, 245, 257, 257, 257, 258, 262, 266]}, "(0, ζ, 0)": {"ζ = 0": [0, 0, 0, 151, 155, 161, 164, 202, 207, 207, 210, 212, 215, 216, 222, 224, 232, 253, 258, 261, 262, 289, 290, 291], "ζ = 1/4*": [45, 46, 61, 145, 150, 169, 180, 189, 202, 208, 208, 212, 215, 220, 223, 224, 243, 248, 255, 262, 263, 287, 287, 287], "ζ = 1/2*": [86, 88, 117, 147, 148, 175, 186, 188, 195, 196, 200, 212, 215, 231, 232, 233, 238, 248, 253, 259, 264, 276, 280, 280], "ζ = 3/4*": [123, 125, 153, 154, 164, 170, 172, 179, 182, 203, 206, 209, 212, 230, 241, 241, 244, 244, 253, 253, 260, 267, 270, 270], "ζ = 1": [154, 154, 156, 156, 158, 160, 162, 166, 198, 205, 209, 211, 214, 217, 242, 242, 244, 245, 257, 257, 257, 258, 262, 266]}, "(0, 0, ζ)": {"ζ = 0": [0, 0, 0, 151, 155, 161, 164, 202, 207, 207, 210, 212, 215, 216, 222, 224, 232, 253, 258, 261, 262, 289, 290, 291], "ζ = 1/8*": [46, 50, 61, 149, 154, 159, 164, 194, 197, 203, 206, 210, 211, 212, 221, 221, 221, 264, 267, 269, 271, 286, 288, 289], "ζ = 1/4*": [88, 94, 118, 142, 152, 154, 164, 174, 178, 180, 182, 201, 206, 211, 221, 228, 229, 272, 273, 277, 279, 283, 286, 289], "ζ = 3/8*": [125, 131, 133, 144, 145, 148, 162, 164, 165, 170, 170, 183, 189, 211, 222, 241, 242, 252, 267, 270, 284, 287, 295, 298], "ζ = 1/2": [128, 137, 138, 139, 156, 158, 159, 161, 162, 164, 164, 167, 202, 211, 217, 234, 254, 256, 256, 257, 287, 290, 299, 301]}}, "density_of_states": {"bin_width_cm-1": 20, "percent_of_modes": [0, 0, 0, 1, 2, 3, 5, 8, 12, 14, 14, 9, 9, 16, 7, 0]}, "mean_frequency_cm-1": 207, "mean_frequency_by_element_cm-1": {"Mn": 215, "Ni": 202}, "debye_temperature_of_the_mean_frequency_K": 397, "widest_gap_cm-1": 0, "zero_point_energy_meV_per_atom": 38.5, "vibrational_free_energy_meV_per_atom": {"50 K": 38, "100 K": 37, "200 K": 23, "298 K": 0, "600 K": -113, "1000 K": -323}, "vibrational_entropy_J_per_K_mol_atoms": {"50 K": 1.1, "100 K": 6.5, "200 K": 18.3, "298 K": 27.1, "600 K": 43.7, "1000 K": 56.3}, "isochoric_heat_capacity_J_per_K_mol_atoms": {"50 K": 3.4, "100 K": 12.7, "200 K": 20.7, "298 K": 22.9, "600 K": 24.4, "1000 K": 24.7}, "isochoric_specific_heat_at_298_K_J_per_g_K": 0.399, "mean_on_site_force_constant_N_per_m": {"Mn": 160, "Ni": 150}, "rms_displacement_along_one_axis_at_298_K_Å": {"Mn": 0.066, "Ni": 0.067}, "rms_displacement_along_one_axis_at_0_K_Å": {"Mn": 0.04, "Ni": 0.039}, "rms_displacement_by_axis_at_298_K_Å": {"Mn": {"a": 0.066, "b": 0.065, "c": 0.067}, "Ni": {"a": 0.066, "b": 0.067, "c": 0.067}}}, "ground_state": {"method": "r²SCAN", "program": "dft", "energy_above_hull_meV_per_atom": 29, "magnetic_order": "ferrimagnetic"}, "notes_on_the_results": {"notes": ["The zone's boundary is listed only where a wave doubles the cell. The softest mode there has 76% of its kinetic energy on Ni and 24% on Mn. Ni moves furthest.", "The spectrum has no gap wider than 6 cm⁻¹."]}, "run_times": {"this_property": ["r²SCAN single point, 54 runs (spin-polarised): from 25 s (8 atoms, 1,024 k-points) to 17 min (32 atoms, 256 k-points) on 16 vCPUs, summing to 4.1 h.", "phonopy, phonon spectrum and thermal properties from given force constants (8 atoms): 1 s on 4 vCPUs (Intel Xeon).", "phonopy, phonon density of states from given force constants (8 atoms): 2 s on 4 vCPUs (Intel Xeon).", "phonopy, phonon dispersion from given force constants (8 atoms): 1 s on 4 vCPUs (Intel Xeon).", "Together these used 65 vCPU-hours."]}}